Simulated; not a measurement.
{"formula": "Sr2HfIrO6", "space_group": "Fm-3m", "property": "plasma frequency and Fermi velocity", "method": {"name": "r²SCAN", "program": "The DFT code and BoltzTraP2 26.3.1", "known_error": "In our tests on 28 metals, its plasma frequencies missed the measured ones by 13% in the median and were mostly too high, most of all in the magnets Fe and FeSn, at 1.7 and 2.6 times the measured."}, "notes": ["BoltzTraP2 interpolated the bands from 145 irreducible k-points. The sums over the Fermi surface are at 300 K, without spin–orbit coupling. The plasma frequency is Drude's, unscreened. All electrons are taken to have one mean free path λ, which isn't calculated. Correlations that make electrons heavier are left out.", "These are the figures of the magnetic order that is given, and can change much with that order.", "The remaining notes are on the crystal's structure and ground state.", "Without a U, r²SCAN can turn an insulating oxide or halide with moments into a metal.", "The magnetic orders were compared without spin–orbit coupling, which is strong on Ir, and can change which is lowest.", "r²SCAN can give a metal moments that are too large, or that the real one lacks, and can choose the wrong order."], "caution": "The crystal's structure or ground state is in some doubt; see the notes after the results.", "structure": {"cell": {"a": 8.049}, "sites": [["Sr", "8c", 0.25, 0.25, 0.25], ["Hf", "4a", 0, 0, 0], ["Ir", "4b", 0.5, 0.5, 0.5], ["O", "24e", 0.2536, 0, 0]], "relaxed_in": "r²SCAN", "starting_structure": "a calculated one from the Alexandria database"}, "values": {"plasma_frequency_eV": 2.17, "rms_fermi_velocity_1e5_m_per_s": 2.84, "resistivity_times_mean_free_path_1e-16_ohm_m2": 30.8, "spin_polarisation_of_current_percent": -100}, "ground_state": {"method": "r²SCAN", "program": "dft", "energy_above_hull_meV_per_atom": 14, "magnetic_order": "ferromagnetic"}, "notes_on_the_results": {"notes": ["The mean plasma frequency is 0.03 eV for the majority spin and 2.17 eV for the minority spin, which add in squares. In these sums the two spins have 0.00 and 0.29 states per eV and atom. With one relaxation time, the current's spin polarisation is 100%, in favour of the minority spin.", "The remaining notes are on the crystal's structure and ground state.", "The Ir ions lie on a symmetry axis and, by a rough count from the net moment, may have their d level partly filled. Uniform strains that split it led to no clearly lower state, but no run started from a Jahn–Teller distortion that alternates from ion to ion. So r²SCAN could have missed a gap that needs such a distortion, or an order of the orbitals or charges.", "Spin–orbit coupling takes the ground state's largest spin moment from 0.45 to 0.14 μB."]}, "run_times": {"this_property": ["r²SCAN single point with band energies, 5 runs (10 atoms, 1,024 k-points, spin-polarised): from 9 s (bands at 29 k-points) to 23 s (bands at 320 k-points) on 16 vCPUs (AMD EPYC), summing to 78 s.", "BoltzTraP2, band interpolation and Boltzmann transport, 3 runs (10 atoms, 5 bands): from 3 s (29 irreducible k-points) to 5 s (72 irreducible k-points) on 4 vCPUs (Intel Xeon), summing to 12 s.", "Together these used 22 vCPU-minutes."]}}